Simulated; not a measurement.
{"formula": "Ca4Ta6O19", "space_group": "I23", "property": "infrared spectrum", "method": {"name": "r²SCAN, from the harmonic vibrations at Γ and the Born charges", "program": "dft", "known_error": "In our tests of r²SCAN on 200 measured infrared and Raman lines of 41 crystals, half of the frequencies were within 1.6% and nine in ten within 7%, soft ones worst, but no intensity was compared with a measurement."}, "notes": ["By symmetry, the optical modes are 6A + 6E, seen in Raman spectra alone; and 22T, seen in both Raman and infrared spectra.", "Only a few kinds of bond are examined in naming a mode's motion, so it may also stretch others.", "The lines are at their harmonic, transverse frequencies. Stability away from Γ wasn't calculated. Intensities are areas, averaged over directions and for a mole of the formula as it's written. A relative one has the largest as 100, and is null where symmetry forbids the line. Only the main shares of the kinetic energy are given.", "The values leave out spin–orbit coupling.", "The remaining notes are on the crystal's structure and ground state.", "In a wide-gap oxide of Ti, V, Nb, Ta, Mo or W, the gap in r²SCAN is typically 0 to 15% below the measured edge of absorption, by our tests."], "caution": "Some of these results are doubtful; see the notes after them.", "structure": {"cell": {"a": 9.258}, "sites": [["Ca", "8c", 0.1408, 0.1408, 0.1408], ["Ta", "12e", 0.167, 0.5, 0], ["O", "2a", 0, 0, 0], ["O", "12d", 0.3621, 0, 0], ["O", "24f", 0.0239, 0.2866, 0.3278]], "relaxed_in": "r²SCAN", "starting_structure": "a calculated one from the Alexandria database"}, "values": {"infrared_active_lines": 22, "strongest_line_cm-1": 268, "its_intensity_km_per_mol": 7352, "total_intensity_km_per_mol": 37506, "highest_polar_longitudinal_frequency_cm-1": 818, "lines": [{"frequency_cm-1": 30, "symmetry": "T", "relative_intensity": 0, "raman_active": true, "kinetic_energy": "Ta 95%"}, {"frequency_cm-1": 67, "symmetry": "T", "relative_intensity": 10, "raman_active": true, "kinetic_energy": "Ta 69%, Ca 21%"}, {"frequency_cm-1": 114, "symmetry": "T", "relative_intensity": 0, "raman_active": true, "kinetic_energy": "Ca 56%, Ta 33%"}, {"frequency_cm-1": 122, "symmetry": "T", "relative_intensity": 10, "raman_active": true, "kinetic_energy": "O 50%, Ca 27%, Ta 24%"}, {"frequency_cm-1": 133, "symmetry": "A", "relative_intensity": null, "raman_active": true, "kinetic_energy": "O 92%"}, {"frequency_cm-1": 138, "symmetry": "T", "relative_intensity": 48, "raman_active": true, "kinetic_energy": "Ta 40%, Ca 31%, O 29%"}, {"frequency_cm-1": 149, "symmetry": "T", "relative_intensity": 26, "raman_active": true, "kinetic_energy": "Ca 40%, Ta 33%, O 27%"}, {"frequency_cm-1": 158, "symmetry": "E", "relative_intensity": null, "raman_active": true, "kinetic_energy": "Ca 95%"}, {"frequency_cm-1": 159, "symmetry": "T", "relative_intensity": 0, "raman_active": true, "kinetic_energy": "O 57%, Ca 32%"}, {"frequency_cm-1": 168, "symmetry": "A", "relative_intensity": null, "raman_active": true, "kinetic_energy": "Ta 79%, O 19%"}, {"frequency_cm-1": 204, "symmetry": "T", "relative_intensity": 0, "raman_active": true, "kinetic_energy": "Ca 44%, O 42%"}, {"frequency_cm-1": 219, "symmetry": "T", "relative_intensity": 37, "raman_active": true, "kinetic_energy": "O 61%, Ta 23%, Ca 16%"}, {"frequency_cm-1": 235, "symmetry": "E", "relative_intensity": null, "raman_active": true, "kinetic_energy": "Ta 88%"}, {"frequency_cm-1": 268, "symmetry": "T", "relative_intensity": 100, "raman_active": true, "kinetic_energy": "O 78%, Ta 20%"}, {"frequency_cm-1": 289, "symmetry": "A", "relative_intensity": null, "raman_active": true, "kinetic_energy": "Ca 97%"}, {"frequency_cm-1": 296, "symmetry": "T", "relative_intensity": 20, "raman_active": true, "kinetic_energy": "O 82%, Ta 16%"}, {"frequency_cm-1": 368, "symmetry": "T", "relative_intensity": 36, "raman_active": true, "kinetic_energy": "O 88%"}, {"frequency_cm-1": 368, "symmetry": "E", "relative_intensity": null, "raman_active": true, "kinetic_energy": "O 99%"}, {"frequency_cm-1": 390, "symmetry": "T", "relative_intensity": 3, "raman_active": true, "kinetic_energy": "O 93%"}, {"frequency_cm-1": 411, "symmetry": "T", "relative_intensity": 88, "raman_active": true, "kinetic_energy": "O 92%", "motion": "stretches Ta–O"}, {"frequency_cm-1": 432, "symmetry": "A", "relative_intensity": null, "raman_active": true, "kinetic_energy": "O 88%", "motion": "stretches Ta–O"}, {"frequency_cm-1": 444, "symmetry": "T", "relative_intensity": 5, "raman_active": true, "kinetic_energy": "O 92%", "motion": "stretches Ta–O"}, {"frequency_cm-1": 460, "symmetry": "E", "relative_intensity": null, "raman_active": true, "kinetic_energy": "O 96%"}, {"frequency_cm-1": 466, "symmetry": "T", "relative_intensity": 74, "raman_active": true, "kinetic_energy": "O 96%", "motion": "stretches Ta–O"}, {"frequency_cm-1": 471, "symmetry": "T", "relative_intensity": 9, "raman_active": true, "kinetic_energy": "O 88%", "motion": "stretches Ta–O"}, {"frequency_cm-1": 547, "symmetry": "T", "relative_intensity": 3, "raman_active": true, "kinetic_energy": "O 89%", "motion": "stretches Ta–O"}, {"frequency_cm-1": 557, "symmetry": "A", "relative_intensity": null, "raman_active": true, "kinetic_energy": "O 100%", "motion": "stretches Ta–O"}, {"frequency_cm-1": 567, "symmetry": "T", "relative_intensity": 0, "raman_active": true, "kinetic_energy": "O 99%", "motion": "stretches Ta–O"}, {"frequency_cm-1": 591, "symmetry": "T", "relative_intensity": 0, "raman_active": true, "kinetic_energy": "O 97%", "motion": "stretches Ta–O"}, {"frequency_cm-1": 601, "symmetry": "E", "relative_intensity": null, "raman_active": true, "kinetic_energy": "O 97%", "motion": "stretches Ta–O"}, {"frequency_cm-1": 607, "symmetry": "T", "relative_intensity": 38, "raman_active": true, "kinetic_energy": "O 100%", "motion": "stretches Ta–O"}, {"frequency_cm-1": 649, "symmetry": "A", "relative_intensity": null, "raman_active": true, "kinetic_energy": "O 99%", "motion": "stretches Ta–O"}, {"frequency_cm-1": 817, "symmetry": "T", "relative_intensity": 0, "raman_active": true, "kinetic_energy": "O 98%", "motion": "stretches Ta–O"}, {"frequency_cm-1": 826, "symmetry": "E", "relative_intensity": null, "raman_active": true, "kinetic_energy": "O 99%", "motion": "stretches Ta–O"}]}, "ground_state": {"method": "r²SCAN", "program": "dft", "energy_above_hull_meV_per_atom": 117, "magnetic_order": "none"}, "notes_on_the_results": {"notes": ["The second strongest line, at 411 cm⁻¹, is 88% as strong as the strongest, so a small error could make them change places.", "The Born charges, as means over directions and each element's atoms, are 2.58 for Ca, 6.56 for Ta and −2.62 for O. A line's dipole needn't follow from the mean Born charges, since their principal values run from 4.87 to 7.47 for Ta and from −5.12 to −1.16 for O. A flat surface's strongest phonon polariton, at which the permittivity is −1, lies at 698 cm⁻¹, and most of its motion is that of lines of higher frequency than the one at 268 cm⁻¹."]}, "run_times": {"this_property": ["r²SCAN DFPT Γ-point phonons, permittivity and Born charges with their ground state (29 atoms, 3×3×3 k-mesh, further k-points of its own for the field's response): 67 s on 16 vCPUs (AMD EPYC)."]}}